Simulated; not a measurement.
{"formula": "UAs2", "space_group": "P4/nmm", "property": "relaxed structure and ground state", "method": {"name": "r²SCAN", "program": "VASP 6.6.1", "in_general": "The crystal is relaxed with density functional theory in VASP, a plane-wave PAW code, using r²SCAN, a meta-GGA functional, with spin. DFT starts from a learned potential's guess (PET-MAD or PET-OMat) where that lies near the starting structure, and from the starting structure too where the guess goes far. A few collinear magnetic orders are tried wherever a moment survives, and the relaxation keeps the starting symmetry unless such an order lowers it. All this is at 0 K, for perfectly ordered crystals, without zero-point energy, spin–orbit coupling, a Hubbard U or long-range dispersion forces. VASP gives the energies, forces and stresses, and our own optimiser moves the atoms and the cell, with the stress corrected for the finite cutoff.", "caveats": ["The moments on uranium are the spins alone, without the orbital moment, which opposes the spin and is usually as large or larger. The real moments on uranium, and their order, may be quite different, and in many such metals they vanish.", "Spin–orbit coupling, which is left out, splits the 5f bands of uranium, and DFT can miss strong correlation in them, so the real states at the Fermi level may be quite different.", "In our tests, r²SCAN's volumes for metals with moments on uranium ran from 4% too small to 7% too large."]}, "notes": ["A partly filled 5f shell has several states in r²SCAN, and a calculation can end in one that is up to 0.1 eV per atom above the lowest, with another gap and another ranking of the magnetic orders. In our tests, r²SCAN's volumes for metals with moments on uranium ran from 4% too small to 7% too large.", "The moments on uranium are the spins alone, without the orbital moment, which opposes the spin and is usually as large or larger. The real moments on uranium, and their order, may be quite different, and in many such metals they vanish.", "Uranium has no stable isotope, so this crystal is radioactive."], "caution": "Some of these results are doubtful; see the notes after them.", "structure": {"origin_choice": 2, "cell": {"a": 3.982, "c": 8.254}, "sites": [["U", "2c", 0.25, 0.25, 0.2815], ["As", "2a", 0.75, 0.25, 0], ["As", "2c", 0.25, 0.25, 0.6385]], "relaxed_in": "r²SCAN", "starting_structure": "a measured one from the Crystallography Open Database", "before_relaxation": {"space_group": "P4/nmm", "origin_choice": 2, "cell": {"a": 3.954, "c": 8.116}, "sites": [["U", "2c", 0.25, 0.25, 0.2827], ["As", "2a", 0.75, 0.25, 0], ["As", "2c", 0.25, 0.25, 0.641]]}}, "values": {"volume_Å3_per_atom": 21.82, "density_g_per_cm3": 9.84, "formation_energy_eV_per_atom": -0.904, "cohesive_energy_eV_per_atom": 4.66, "band_gap_eV": 0.0, "magnetic_order": "antiferromagnetic", "net_spin_moment_μB_per_formula_unit": 0.0, "largest_atomic_spin_moment_μB": 1.89}, "measured": ["Measured at an unlisted temperature: a = 3.954 Å and c = 8.116 Å (Journal de Physique (Paris) 26, 561, 1965; COD 1541347). The relaxed volume is 3.1% larger. In the measured cell, the relaxed fractional coordinates put every atom within 0.02 Å of its measured place."], "notes_on_the_results": {"notes": ["Relaxed UAs₂: space group P4/nmm, 6 atoms in the primitive cell, 21.82 Å³ per atom, 9.84 g/cm³", "Neighbours: U has 9 As (4 at 2.89, 1 at 2.95 and 4 at 3.06 Å). As1 has 4 As at 2.82 Å and 4 U at 3.06 Å. As2 has 5 U (4 at 2.89 and 1 at 2.95 Å). The shortest U–U distance is 3.98 Å.", "Formation energy: −0.904 eV per atom, from α-U (space group Cmcm) and black As (space group Cmce, not its usual form).", "Cohesive energy: 4.66 eV per atom, from free atoms. The elements' own are U 5.54, As 2.86. These all leave out spin–orbit coupling, which usually lowers a free atom's energy more than a bound one's, and so would probably lower the crystal's cohesive energy. U's measured enthalpy of sublimation is 5.5 eV (the OECD NEA's Chemical Thermodynamics). The method's error in an element's own can carry over to a compound's.", "Magnetism: antiferromagnetic, with no net moment. Spins are opposed in half of the U–U pairs at 3.98 Å and in half at 4.58 Å. The spins form (100) layers 2.0 Å apart, two up and two down. The moments within atomic spheres, whose radii are about 0.4 of each atom's shortest bond and so grow with it, are U ±1.89 μB.", "This is the lowest state found from seven collinear starts. On the structure to which parallel spins first relaxed, rougher runs with fewer k-points give the states these energies in meV per U, by the share of U–U pairs that are opposed: this order (half at 3.98 Å, half at 4.59 Å and half at 5.44 Å), −80; none at 3.98 Å, all at 4.59 Å and none at 5.44 Å, −6.7; parallel, 0; none at 3.98 Å, all at 4.59 Å and all at 5.44 Å, +0.6; all at 3.98 Å, half at 4.59 Å and half at 5.44 Å, +15.5. With each relaxed and with the full k-points, this state lies 28 meV per U below parallel spins. The list leaves out further states, from +1.9 up.", "The fillings of the 5f orbitals in these states weren't compared, so some of the difference between them may not be a coupling of the spins. A test from parallel spins can end in the filling that they have here, and so can't rule that out.", "Parallel spins gain 72 meV per U by a distortion that changes the crystal's symmetry, to which an opposed order led, and the comparison allows for that. Much of that gain may come from another filling of the f orbitals, and not from the atoms' moves.", "This order strains the crystal by up to 1.3% and shifts atoms by up to 0.04 Å, which is averaged out in the structure above.", "The list is from before parallel spins gained 72 meV per U, so its differences hold much of that gain, and aren't couplings of the spins.", "Band gap (r²SCAN): none, so it is a metal. The density of states at the Fermi level, averaged over about 0.1 eV, is 0.45 per eV per atom. Spin–orbit coupling, which is left out, splits the 5f bands of uranium, and DFT can miss strong correlation in them, so the real states at the Fermi level may be quite different."]}, "run_times": {"this_calculation": ["VASP, r²SCAN single point, 8 runs (light settings): from 72 s (6 atoms, 75 k-points, spin-polarised) to 14 min (12 atoms, 96 k-points, spin-polarised) on 4 vCPUs (Intel Xeon), summing to 42 min.", "VASP, r²SCAN single point, 6 runs (spin-polarised): from 3.0 min (6 atoms, 384 k-points) to 28 min (12 atoms, 96 k-points, light settings) on 16 vCPUs, summing to 74 min.", "The learned potential PET-OMat, finite-difference Hessian to precondition DFT's relaxation, 4 runs: from 9 s (6 atoms) to 13 s (12 atoms) on 4 vCPUs (AMD EPYC), summing to 43 s.", "VASP, r²SCAN relaxation, 3 runs (spin-polarised): from 3.1 min (6 atoms, 192 k-points, 3 steps) to 90 min (12 atoms, 72 k-points, 3 steps) on 16 vCPUs (AMD EPYC), summing to 2.1 h.", "VASP, r²SCAN relaxation (12 atoms, 192 k-points, spin-polarised, 2 steps): 2.6 h on 32 vCPUs (AMD EPYC).", "VASP, r²SCAN single point with band energies (12 atoms, 192 k-points, bands at 138 k-points, spin-polarised): 12 min on 32 vCPUs (AMD EPYC).", "Together these used 145 vCPU-hours."]}}